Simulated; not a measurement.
{"formula": "AgInS2", "space_group": "R3m", "property": "orbital make-up of the electronic states", "method": {"name": "r²SCAN, with Löwdin's projections of the states", "program": "our DFT code", "known_error": "In our tests on 61 crystals, our DFT code and VASP agreed within 0.05 eV on a centre and 1 point on a share nine times in ten, but another choice of orbitals often changes a share by 10 to 60% of itself, and typically moves a centre by 0.1 eV, or by 0.3 for an early metal's d and 0.7 for a metal's p."}, "notes": ["Our DFT code projects the states on free atoms' orbitals, made orthogonal by Löwdin's method, and our own script averages over energy, so counts and shares are approximate.", "A shell's centre is the mean energy of the middle 80% of its filled states, over all its element's atoms, and its marks are the means around their 10% and 90% points. Its count includes its share of the bonds, so a formally empty shell has one too.", "Energies are from the valence-band top, and states are counted down to −12 eV, or −17 for In 5s, In 5p and S 3p. A shell may have gaps between its marks, so its centre is a mean and needn't be a level. Weight in a distant band can pull a mark far out, and the centre too.", "The shares of the highest filled and the lowest empty state are means over any states that are degenerate with them. Those within 0.3 eV can differ, since a flatter band nearby can outweigh that state.", "These states are calculated without spin–orbit coupling, which would split In 5p.", "The remaining notes are on the crystal's structure and ground state.", "r²SCAN puts Cu's and Ag's filled d levels too high, so such a compound's gap is typically 0.6 to 1.1 eV too narrow, and can close."], "caution": "Some of these results are doubtful; see the notes after them.", "structure": {"cell": {"a": 3.825, "c": 20.758}, "sites": [["Ag", "3a", 0, 0, 0], ["In", "3a", 0, 0, 0.1519], ["S", "3a", 0, 0, 0.4098], ["S", "3a", 0, 0, 0.8832]], "relaxed_in": "r²SCAN", "starting_structure": "a calculated one from the Materials Project"}, "values": {"filled_shells": {"Ag 4d": {"electrons_per_atom": 9.9, "centre_eV": -2.91, "lower_mark_eV": -4.0, "upper_mark_eV": -1.3}, "In 5s": {"electrons_per_atom": 0.9, "centre_eV": -6.08, "lower_mark_eV": -12.8, "upper_mark_eV": -2.8}, "In 5p": {"electrons_per_atom": 1.6, "centre_eV": null, "lower_mark_eV": null, "upper_mark_eV": -1.5}, "S 3p": {"electrons_per_atom": 4.8, "centre_eV": -2.51, "lower_mark_eV": -5.3, "upper_mark_eV": -0.4}}, "shares_within_0.3_eV_of_the_valence_band_top_percent": {"S 3p": 76, "Ag 4d": 20, "In 5p": 1, "the rest": 2}, "shares_within_0.3_eV_of_the_conduction_band_bottom_percent": {"In 5s": 24, "S 3p": 10, "In 5p": 1, "Ag 4d": 1, "the rest": 64}, "shares_of_the_highest_filled_state_percent": {"S 3p": 81, "Ag 4d": 18, "the rest": 2}, "shares_of_the_lowest_empty_state_percent": {"In 5s": 26, "S 3p": 2, "In 5p": 1, "the rest": 71}}, "ground_state": {"method": "r²SCAN", "program": "our DFT code", "energy_above_hull_meV_per_atom": 59, "magnetic_order": "none"}, "notes_on_the_results": {"notes": ["Part of In 5p lies far down, among the s bands, which pull its lower mark down to −12.9 eV, and can pull its centre too, which comes out at −6.25 eV, so neither is given as a value.", "The rest of the states lies in shells that aren't named, such as most elements' outer s, or in no orbital, as between the atoms. At the conduction-band bottom it is so large that the named shells are a poor description. Most metals' empty p shells aren't projected on, so their neighbours' counts and shares take in part of that weight.", "The remaining notes are on the crystal's structure and ground state.", "The crystal lies 59 meV per atom above another structure of this formula, a measured one (COD 1509402) in space group I-42d."]}, "run_times": {"this_property": ["Our DFT code, r²SCAN single point with density of states (4 atoms, 8×8×8 k-mesh, 17×17×17 k-mesh for the density of states): 33 s on 4 vCPUs (AMD EPYC)."]}}